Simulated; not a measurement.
{"formula": "Ca2PtGe", "space_group": "P2_1/m", "property": "plasma frequency and Fermi velocity", "method": {"name": "r²SCAN", "program": "The DFT code and BoltzTraP2 26.3.1", "known_error": "In our tests on 28 metals, its plasma frequencies missed the measured ones by 13% in the median and were mostly too high, most of all in the magnets Fe and FeSn, at 1.7 and 2.6 times the measured."}, "notes": ["BoltzTraP2 interpolated the bands from 773 irreducible k-points. The sums over the Fermi surface are at 300 K, without spin–orbit coupling. The plasma frequency is Drude's, unscreened. All electrons are taken to have one mean free path λ, which isn't calculated. Correlations that make electrons heavier are left out."], "values": {"plasma_frequency_eV": 2.52, "rms_fermi_velocity_1e5_m_per_s": 4.54, "resistivity_times_mean_free_path_1e-16_ohm_m2": 39.0, "lowest_plasma_frequency_eV": 1.05, "highest_plasma_frequency_eV": 4.01, "resistivity_times_mean_free_path_along_best_axis_1e-16_ohm_m2": 16.6, "resistivity_times_mean_free_path_along_worst_axis_1e-16_ohm_m2": 142}, "structure": {"cell": {"a": 5.44, "b": 4.502, "c": 8.289, "beta": 102.33}, "sites": [["Ca", "2e", 0.2067, 0.25, 0.4283], ["Ca", "2e", 0.7254, 0.25, 0.9258], ["Pt", "2e", 0.1761, 0.25, 0.7746], ["Ge", "2e", 0.6647, 0.25, 0.2736]], "relaxed_in": "r²SCAN", "starting_structure": "a calculated one from the Alexandria database"}, "ground_state": {"method": "r²SCAN", "program": "dft", "energy_above_hull_meV_per_atom": 58, "magnetic_order": "none"}, "notes_on_the_results": {"notes": ["The plasma frequency is 4.01 eV along b, 1.34 at 7° from a and 1.05 at 7° from the normal to the ab plane, with a root mean square of 2.52. On their own k-mesh, these sums have 0.29 states per eV and atom at the Fermi level.", "The resistivity times λ is 16.6 × 10⁻¹⁶ Ω m² along b, 104 at 9° from a and 142 at 9° from the normal to the ab plane, with a harmonic mean of 39.0."]}, "run_times": {"this_property": ["r²SCAN single point with band energies, 5 runs (8 atoms, 240 k-points): from 10 s (bands at 112 k-points) to 17 s (bands at 773 k-points) on 16 vCPUs (AMD EPYC), summing to 65 s.", "BoltzTraP2, band interpolation and Boltzmann transport, 3 runs (8 atoms, 4 bands): from 2 s (112 irreducible k-points) to 4 s (773 irreducible k-points) on 4 vCPUs (AMD EPYC), summing to 9 s.", "Together these used 18 vCPU-minutes."]}}